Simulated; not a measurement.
{"material": "amorphous SiO₂/largely crystalline HfO₂ with an oxide layer of 75% Te and 25% La", "family": "dipole layers between amorphous silica and largely crystalline hafnia", "design": {"dopant": "Te", "codopant": "La", "share": 25}, "added_cations_1e14_per_cm2": {"La": 1.81, "Te": 5.44}, "method": "Learned potentials made this structure. NEP89 quenched the two films, and PET-MAD relaxed them, and then, with every mass set to 25 u, melted the middle of the stack at 5000 K, held it at 3200 K for 4.5 ps, cooled it to 1400 K in 9 ps and then to 100 K, and relaxed it. r²SCAN at 500 eV (PAW, Γ point, dipole correction) then relaxed it for up to 12 steps, towards 0.12 eV/Å. Atoms tagged 0 stayed where the potentials put them, and those tagged 2 moved as one body. The undoped stacks' and crystalline oxides' values were calculated beforehand in the DFT code, with the same PAW files. A threshold shift is the vacuum step of a blank, which is the same stack with a layer of HfO₂, less this stack's.", "check_against_measurements": "This method missed its check: for six elements, differences between mean shifts were 0.32 V off, where 0.25 was allowed and predicting no change gives 0.44. That supports a large change's direction, and not its size. The other quantities are unchecked. No measured shift was compared for Te.", "limits": "There is no silicon channel, gate metal or fixed charge, and the layer was put at the interface by hand. The potentials have no explicit long-range electrostatics. PET-MAD's energies favour large dipoles more than r²SCAN's do, so it probably exaggerates differences between layers. The slab's free faces can set its gap. The melt's height is fixed by an assumed volume for each oxide, which the added thickness mostly repeats.", "note": "This is one small glass. Its step scatters from glass to glass by 0.6 to 1.2 V, depending on the layer, so only the mean of many is a prediction. A state's shares are as the DFT code divides it among the atoms, and another division would give other shares.", "zero_of_the_shifts": "The blank only adds HfO₂ to HfO₂, which should shift nothing, yet its vacuum step lies 0.26 ± 0.05 V from that of the stack with no layer, for an unknown cause. So the zero of these shifts is unsure by about that much, and those from the blank were mostly more negative than the measured ones.", "threshold_shift_of_all_cells_V": {"mean": -0.716, "standard_error": 0.081, "cells": 128, "mean_from_the_stack_with_no_layer": -0.451}, "r2SCAN": {"vacuum_step_hafnia_less_silica_eV": -0.591, "slab_gap_eV": 2.727, "highest_filled_state_shares": {"O": 0.96, "Si": 0.0, "Hf": 0.04, "Te": 0.0, "La": 0.0}, "lowest_empty_state_shares": {"O": 0.43, "Si": 0.0, "Hf": 0.07, "Te": 0.47, "La": 0.03}, "threshold_shift_V": -1.054, "largest_force_left_eV_per_angstrom": 0.071, "dopants": {"La": {"effective_coordination_number": 5.86, "oxygen_bond_angstrom": 2.466, "share_of_its_oxygens_on_Si": 0.07, "share_of_its_oxygens_on_Hf": 0.87}, "Te": {"effective_coordination_number": 3.41, "oxygen_bond_angstrom": 1.934, "share_of_its_oxygens_on_Si": 0.3, "share_of_its_oxygens_on_Hf": 0.6}}, "Si_O_Si_bridges": 44, "oxygens_on_one_Si": 9, "O_O_bonds": 0}, "structure_from_the_learned_potentials": {"cell_angstrom": [10.5, 10.5, 30.0], "elements": "O O O O O O Si Si Si O O O Si O Si Si Si Si O O O O O Si O O O Si O O Si O O O Si O O O Si O O Si O O O O O Si Si O Si O O O O O Si O O Si O Si O Si Si Si O O Si O O O O Hf Hf O Hf Hf O O Hf O O O Hf O O O O O O O Hf O Hf O O O O O Hf Hf O O O Hf Hf Hf O Hf O Hf O O O Hf O Hf O O O O O Hf O O O O O Hf O O Hf O Hf O O O Hf O O Hf Hf O O O O Te Te Te O O O O Te Te O O O O Te O La La O O O", "tags": "11001100000011010001100001110101101101101100000100001011100001010101011112222112122221212122212121222122211211112112121221211112221211111111221211111111111111111111111", "positions_angstrom": [[8.319, 1.572, 16.842], [3.209, 5.424, 10.689], [2.245, 6.961, 6.008], [9.739, 0.756, 5.221], [10.479, 1.451, 10.609], [7.266, 10.107, 9.96], [4.377, 3.445, 6.789], [8.325, 4.834, 6.57], [2.793, 5.748, 6.936], [3.972, 4.904, 6.157], [1.731, 2.239, 8.859], [9.006, 8.667, 5.549], [2.524, 0.502, 12.67], [3.905, 1.43, 13.27], [6.05, 4.673, 8.797], [7.658, 0.164, 11.417], [5.438, 9.182, 6.625], [8.047, 7.608, 6.346], [8.058, 1.578, 6.992], [2.199, 1.825, 19.976], [3.721, 7.94, 10.332], [2.16, 9.079, 7.758], [0.265, 2.458, 6.798], [9.608, 6.411, 8.58], [4.755, 3.789, 8.349], [6.955, 3.864, 9.881], [1.246, 5.965, 12.458], [0.055, 10.412, 11.098], [3.973, 8.956, 5.95], [9.26, 5.68, 13.366], [6.451, 1.424, 6.87], [7.876, 7.496, 12.003], [5.219, 3.066, 11.641], [10.213, 9.863, 7.428], [7.899, 4.898, 13.828], [1.194, 3.783, 10.968], [1.187, 9.284, 5.351], [5.515, 6.025, 9.522], [4.305, 2.993, 12.958], [9.506, 5.06, 7.682], [9.442, 6.054, 10.146], [2.148, 4.84, 11.754], [5.422, 9.258, 8.268], [1.712, 4.614, 7.408], [3.032, 2.526, 6.675], [6.487, 8.022, 6.219], [5.645, 2.652, 6.158], [3.957, 6.466, 9.718], [9.346, 2.083, 6.132], [3.34, 6.514, 8.249], [2.411, 8.58, 6.222], [6.914, 4.845, 7.416], [10.069, 8.112, 13.753], [8.411, 7.38, 7.955], [0.576, 9.46, 9.91], [9.113, 10.047, 11.66], [1.354, 2.287, 10.417], [0.404, 7.352, 8.352], [8.251, 6.157, 5.632], [1.647, 2.975, 7.43], [6.047, 0.08, 6.066], [4.32, 8.982, 11.384], [5.942, 1.275, 8.402], [6.809, 3.208, 11.339], [10.173, 9.781, 5.807], [5.834, 10.411, 9.281], [8.738, 3.546, 5.648], [4.833, 10.298, 10.561], [0.667, 8.96, 8.372], [7.525, 1.758, 11.419], [2.089, 0.47, 14.302], [2.431, 1.476, 11.334], [7.344, 5.004, 19.092], [1.995, 4.56, 23.246], [8.992, 4.554, 23.253], [0.243, 0.419, 22.955], [0.248, 7.144, 24.348], [5.409, 5.265, 19.194], [5.141, 4.53, 21.031], [7.246, 5.669, 22.968], [0.866, 9.282, 14.607], [7.246, 0.42, 22.962], [5.497, 6.0, 24.779], [0.227, 3.14, 22.764], [3.744, 1.891, 24.348], [5.515, 6.134, 17.209], [1.993, 0.751, 24.765], [9.761, 4.45, 20.695], [5.492, 3.188, 24.732], [4.606, 0.666, 18.615], [2.003, 8.444, 24.711], [3.762, 8.393, 22.759], [0.239, 1.892, 24.347], [9.528, 1.87, 19.315], [3.753, 7.146, 24.347], [3.408, 4.917, 16.145], [8.999, 8.441, 24.725], [3.739, 4.055, 18.799], [1.999, 6.004, 24.771], [1.986, 3.19, 24.714], [5.498, 9.806, 23.243], [0.328, 2.718, 20.542], [8.995, 0.746, 24.772], [3.748, 0.42, 22.953], [5.503, 8.442, 24.722], [0.74, 5.631, 19.941], [3.516, 8.267, 20.695], [5.498, 4.555, 23.255], [3.105, 9.909, 16.496], [2.521, 0.424, 18.342], [0.708, 9.935, 18.882], [3.847, 0.868, 15.414], [5.49, 0.745, 24.77], [1.776, 7.666, 15.526], [10.237, 10.009, 15.936], [7.242, 1.892, 24.355], [4.599, 6.994, 19.581], [8.994, 9.805, 23.246], [9.779, 7.189, 19.849], [9.001, 5.998, 24.776], [3.752, 3.141, 22.766], [3.122, 9.036, 18.905], [3.75, 5.668, 22.963], [2.25, 3.682, 17.288], [6.314, 3.268, 16.672], [5.237, 9.582, 20.964], [0.631, 4.438, 16.173], [8.986, 3.189, 24.73], [7.24, 3.139, 22.77], [1.996, 9.81, 23.239], [9.182, 9.795, 21.133], [0.244, 5.666, 22.962], [3.707, 3.1, 20.688], [1.955, 4.298, 21.095], [0.276, 8.907, 20.632], [2.054, 9.706, 21.198], [5.3, 1.845, 20.877], [8.258, 3.993, 15.127], [9.875, 0.4, 17.706], [1.799, 7.15, 20.658], [0.242, 8.391, 22.762], [7.25, 7.146, 24.354], [5.368, 4.813, 15.724], [7.252, 8.39, 22.764], [6.832, 10.117, 12.724], [6.583, 5.808, 14.304], [3.032, 3.985, 12.848], [7.135, 2.011, 15.402], [9.958, 6.947, 12.061], [0.343, 6.324, 16.17], [0.969, 10.23, 12.43], [5.108, 3.278, 14.333], [3.318, 9.572, 12.484], [8.658, 9.126, 18.108], [8.204, 7.43, 18.751], [5.968, 0.454, 19.862], [0.814, 3.923, 18.797], [1.336, 6.393, 17.864], [7.472, 4.054, 12.522], [5.812, 0.61, 15.671], [6.853, 8.254, 13.329], [1.018, 1.567, 17.411], [8.776, 3.788, 17.906], [3.502, 7.571, 17.246], [9.022, 6.284, 17.444], [5.303, 7.996, 12.274], [3.363, 2.119, 16.78]]}, "structure_after_r2SCAN": {"cell_angstrom": [10.5, 10.5, 30.0], "elements": "O O O O O O Si Si Si O O O Si O Si Si Si Si O O O O O Si O O O Si O O Si O O O Si O O O Si O O Si O O O O O Si Si O Si O O O O O Si O O Si O Si O Si Si Si O O Si O O O O Hf Hf O Hf Hf O O Hf O O O Hf O O O O O O O Hf O Hf O O O O O Hf Hf O O O Hf Hf Hf O Hf O Hf O O O Hf O Hf O O O O O Hf O O O O O Hf O O Hf O Hf O O O Hf O O Hf Hf O O O O Te Te Te O O O O Te Te O O O O Te O La La O O O", "tags": "11001100000011010001100001110101101101101100000100001011100001010101011112222112122221212122212121222122211211112112121221211112221211111111221211111111111111111111111", "positions_angstrom": [[8.414, 1.841, 16.787], [3.248, 5.431, 10.651], [2.245, 6.961, 6.008], [9.739, 0.756, 5.221], [10.488, 1.535, 10.604], [7.319, 10.125, 9.933], [4.377, 3.445, 6.789], [8.325, 4.834, 6.57], [2.793, 5.748, 6.936], [3.972, 4.904, 6.157], [1.731, 2.239, 8.859], [9.006, 8.667, 5.549], [2.623, 0.63, 12.607], [4.044, 1.552, 13.14], [6.05, 4.673, 8.797], [7.672, 0.208, 11.398], [5.438, 9.182, 6.625], [8.047, 7.608, 6.346], [8.058, 1.578, 6.992], [2.369, 2.206, 19.799], [3.767, 7.954, 10.359], [2.16, 9.079, 7.758], [0.265, 2.458, 6.798], [9.608, 6.411, 8.58], [4.755, 3.789, 8.349], [7.026, 3.897, 9.833], [1.279, 6.106, 12.341], [0.081, 10.496, 11.073], [3.973, 8.956, 5.95], [9.348, 5.812, 13.21], [6.451, 1.424, 6.87], [7.926, 7.63, 11.936], [5.267, 3.3, 11.59], [10.213, 9.863, 7.428], [8.003, 5.052, 13.7], [1.178, 3.87, 10.924], [1.187, 9.284, 5.351], [5.538, 6.041, 9.504], [4.343, 3.154, 12.889], [9.506, 5.06, 7.682], [9.466, 6.069, 10.151], [2.145, 4.919, 11.705], [5.422, 9.258, 8.268], [1.712, 4.614, 7.408], [3.032, 2.526, 6.675], [6.487, 8.022, 6.219], [5.645, 2.652, 6.158], [3.986, 6.492, 9.708], [9.346, 2.083, 6.132], [3.34, 6.514, 8.249], [2.411, 8.58, 6.222], [6.914, 4.845, 7.416], [10.165, 8.248, 13.665], [8.411, 7.38, 7.955], [0.573, 9.518, 9.89], [9.149, 10.161, 11.675], [1.359, 2.368, 10.407], [0.404, 7.352, 8.352], [8.251, 6.157, 5.632], [1.647, 2.975, 7.43], [6.047, 0.08, 6.066], [4.37, 9.003, 11.411], [5.942, 1.275, 8.402], [6.865, 3.283, 11.306], [10.173, 9.781, 5.807], [5.871, 10.406, 9.274], [8.738, 3.546, 5.648], [4.891, 10.3, 10.566], [0.667, 8.96, 8.372], [7.472, 1.794, 11.384], [2.178, 0.693, 14.217], [2.483, 1.593, 11.284], [7.437, 5.253, 18.957], [2.156, 4.973, 23.096], [9.153, 4.967, 23.102], [0.404, 0.832, 22.804], [0.41, 7.557, 24.198], [5.538, 5.624, 19.046], [5.27, 4.93, 20.885], [7.407, 6.082, 22.817], [0.921, 9.504, 14.472], [7.407, 0.833, 22.811], [5.659, 6.413, 24.628], [0.389, 3.554, 22.613], [3.906, 2.304, 24.197], [5.674, 6.435, 17.016], [2.154, 1.164, 24.614], [9.914, 4.809, 20.512], [5.653, 3.601, 24.582], [4.752, 1.009, 18.489], [2.164, 8.857, 24.56], [3.923, 8.806, 22.609], [0.401, 2.305, 24.196], [9.717, 2.214, 19.18], [3.914, 7.559, 24.197], [3.56, 5.204, 16.008], [9.16, 8.854, 24.574], [3.893, 4.408, 18.649], [2.16, 6.417, 24.62], [2.148, 3.603, 24.563], [5.66, 10.218, 23.093], [0.496, 3.094, 20.409], [9.156, 1.159, 24.622], [3.909, 0.833, 22.802], [5.664, 8.855, 24.572], [0.913, 6.006, 19.794], [3.69, 8.639, 20.553], [5.659, 4.968, 23.105], [3.289, 10.198, 16.38], [2.668, 0.759, 18.222], [0.868, 10.241, 18.723], [3.978, 1.155, 15.301], [5.651, 1.158, 24.62], [1.903, 7.924, 15.389], [10.325, 10.268, 15.808], [7.404, 2.305, 24.204], [4.786, 7.388, 19.405], [9.155, 10.218, 23.095], [9.931, 7.55, 19.812], [9.162, 6.411, 24.626], [3.914, 3.554, 22.616], [3.277, 9.376, 18.766], [3.911, 6.081, 22.812], [2.398, 3.987, 17.166], [6.379, 3.484, 16.587], [5.403, 9.983, 20.818], [0.812, 4.805, 16.036], [9.147, 3.602, 24.58], [7.402, 3.552, 22.619], [2.158, 10.223, 23.089], [9.36, 10.203, 20.975], [0.406, 6.079, 22.811], [3.867, 3.476, 20.555], [2.113, 4.667, 20.945], [0.439, 9.275, 20.51], [2.226, 10.092, 21.038], [5.475, 2.242, 20.705], [8.313, 4.268, 15.078], [10.029, 0.705, 17.577], [1.993, 7.505, 20.523], [0.404, 8.804, 22.612], [7.412, 7.559, 24.204], [5.498, 5.044, 15.608], [7.413, 8.803, 22.614], [6.841, 10.142, 12.68], [6.67, 5.996, 14.081], [3.006, 4.059, 12.809], [7.24, 2.237, 15.356], [10.022, 7.093, 11.952], [0.474, 6.662, 16.089], [1.045, 10.344, 12.371], [5.117, 3.458, 14.275], [3.371, 9.662, 12.476], [8.787, 9.432, 18.02], [8.367, 7.766, 18.713], [6.127, 0.839, 19.708], [0.973, 4.279, 18.656], [1.479, 6.763, 17.762], [7.6, 4.084, 12.478], [5.934, 0.845, 15.605], [6.922, 8.298, 13.316], [1.144, 1.874, 17.246], [8.915, 4.094, 17.831], [3.673, 7.904, 17.11], [9.192, 6.611, 17.449], [5.322, 8.021, 12.342], [3.483, 2.403, 16.666]]}, "run_times": ["melt and quench of 2 cells with the learned potential PET-MAD, 64 runs (167 atoms): 2,096 to 5,328 s each on 4 vCPUs (AMD EPYC, Intel Xeon).", "r²SCAN relaxation, 128 runs (167 atoms): 142 to 1,165 s each on 16 vCPUs (AMD EPYC, Intel Xeon).", "HSE06 single point, 4 runs (167 atoms): 651 to 1,505 s each on 16 vCPUs (AMD EPYC, Intel Xeon)."]}